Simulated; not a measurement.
{"formula": "CaFe2O(BO3)2", "space_group": "R32", "property": "orbital make-up of the electronic states", "method": {"name": "r²SCAN+U (U = 2.5 eV on Fe), with Löwdin's projections of the states", "program": "our DFT code", "known_error": "In our tests on eleven compounds of Cr to Ni, VASP's U, which acts on other orbitals than our DFT code's, gave the d states 1 to 9 points more of the valence edge, in one made the lowest empty state another band's, and moved the d states' centre up by up to 0.4 eV and the anion's p down by up to 0.6 in the five where those were compared, while another choice of orbitals often changes a share by 10 to 60% of itself."}, "notes": ["Our DFT code projects the states on free atoms' orbitals, made orthogonal by Löwdin's method, and our own script averages over energy, so counts and shares are approximate.", "A shell's centre is the mean energy of the middle 80% of its filled states, over all its element's atoms, and its marks are the means around their 10% and 90% points. Its count includes its share of the bonds, so a formally empty shell has one too.", "What a shell has below the lowest energy that is counted, as in the 2s bands of N, O and F, is left out, so its count can be short.", "Energies are from the valence-band top, and states are counted down to −12 eV. A shell may have gaps between its marks, so its centre is a mean and needn't be a level. Weight in a distant band can pull a mark far out, and the centre too.", "The U lowers the filled states of the shell that it acts on and raises the empty ones, so these figures depend on its size.", "The shares of the highest filled and the lowest empty state are means over any states that are degenerate with them. Those within 0.3 eV can differ, since a flatter band nearby can outweigh that state.", "The rest of the states lies in shells that aren't named, such as most elements' outer s, or in no orbital, as between the atoms. Most metals' empty p shells aren't projected on, so their neighbours' counts and shares take in part of that weight.", "The empty d shell of Ca is projected on for the shares, and not for the counts.", "The d shell of Ca is wide enough to take in part of the neighbours' states, so its weight in the filled states can be too high.", "The remaining notes are on the crystal's structure and ground state.", "In our tests on oxides, the gap in r²SCAN with a U missed measured ones by 0.5 eV on average, and was about as often too wide as too narrow.", "r²SCAN+U can choose the wrong magnetic order, or give one to a crystal that really has none."], "values": {"filled_shells": {"Fe 3d": {"electrons_per_atom": 5.7, "centre_eV": -4.84, "lower_mark_eV": -6.8, "upper_mark_eV": -1.0}, "B 2p": {"electrons_per_atom": 1.0, "centre_eV": -4.42, "lower_mark_eV": -6.1, "upper_mark_eV": -2.8}, "O 2p": {"electrons_per_atom": 5.1, "centre_eV": -2.72, "lower_mark_eV": -6.1, "upper_mark_eV": -0.5}}, "shares_within_0.3_eV_of_the_valence_band_top_percent": {"O 2p": 83, "Fe 3d": 14, "Ca 3d": 1, "the rest": 2}, "shares_within_0.3_eV_of_the_conduction_band_bottom_percent": {"Fe 3d": 88, "O 2p": 9, "B 2p": 1, "Ca 3d": 1, "the rest": 1}, "shares_of_the_highest_filled_state_percent": {"O 2p": 85, "Fe 3d": 12, "Ca 3d": 1, "the rest": 2}, "shares_of_the_lowest_empty_state_percent": {"Fe 3d": 88, "O 2p": 7, "B 2p": 2, "Ca 3d": 1, "the rest": 2}}, "structure": {"cell": {"a": 4.927, "c": 24.367}, "sites": [["Ca", "3a", 0, 0, 0], ["Fe", "6c", 0, 0, 0.4271], ["B", "6c", 0, 0, 0.2702], ["O", "3b", 0, 0, 0.5], ["O", "18f", 0.0145, 0.7289, 0.2716]], "relaxed_in": "r²SCAN+U (U = 2.5 eV on Fe)", "starting_structure": "a calculated one from the Alexandria database"}, "ground_state": {"method": "r²SCAN+U", "program": "our DFT code", "energy_above_hull_meV_per_atom": 73, "magnetic_order": "antiferromagnetic"}, "run_times": {"this_property": ["Our DFT code, r²SCAN+U single point with density of states, 2 runs (24 atoms, 108 k-points, 1,008-point k-mesh for the density of states, spin-polarised): 6.5 to 8.6 min each on 16 vCPUs (AMD EPYC).", "Of these, the runs added for the analysis of the shells (methods run: r²SCAN+U) used 1.7 vCPU-hours.", "Of these, the runs added for the analysis of the band edges (methods run: r²SCAN+U) used 2.3 vCPU-hours.", "A calculation may also rest on runs that weren't added for it."]}}